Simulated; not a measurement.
{"formula": "Cs3TlCu2Br8", "space_group": "P-3m1", "property": "relaxed structure and formation energy", "method": {"name": "r²SCAN+rVV10", "program": "dft"}, "notes": ["A learned potential took the relaxation's first steps, and DFT finished it. No distortion of lower symmetry was looked for, except any that an order of spins or orbitals brings, so the crystal may be unstable against one.", "The values with spin–orbit coupling rest on a further run, with no atom moved. All the others leave it out.", "The hull is built from a list of measured and predicted phases of these elements, in the same method. Most of those were relaxed by a learned potential and then loosely by DFT, which in a few left the potential's cell as it was.", "In our tests the cohesive energies of 22 transition metals missed by 0.4 eV per atom on average, and a compound carries its elements' errors in proportion.", "Without spin–orbit coupling, which lowers free atoms of Tl, Pb, Bi and Po, the cohesive energy is too high.", "A label such as Cs1 counts that element's sites, in the structure's order.", "The formation energy is relative to bcc Cs, hcp Tl, fcc Cu and solid Br₂.", "Our list of phases has no other structure of this formula, so none was compared.", "r²SCAN binds monovalent Cu in halides too weakly against divalent Cu and the metal, by 0.3 to 0.5 eV for each Cu atom in our tests against measurement. So it makes the real CuCl, CuBr and CuI unstable, and halides with less Cu too stable.", "Its two gaps alone don't show whether spin–orbit coupling has inverted the bands.", "r²SCAN+rVV10 puts Cu's and Ag's filled d levels too high, so such a compound's gap is typically 1 to 2 eV too narrow, and can close."], "caution": "Some of these results are doubtful; see the notes after them.", "values": {"formation_energy_eV_per_atom": -1.187, "energy_above_hull_meV_per_atom": 41, "cohesive_energy_eV_per_atom": 2.96, "band_gap_eV": 0.15, "gap_is_direct": false, "least_direct_gap_eV": 0.18, "density_g_per_cm3": 4.58, "volume_Å3_per_atom": 35.45, "magnetic_order": "none", "formation_energy_with_spin_orbit_eV_per_atom": -1.178, "band_gap_with_spin_orbit_eV": 0.09, "least_direct_gap_with_spin_orbit_eV": 0.13, "dimensions_of_bonding": 3, "is_polar": false, "nearest_neighbours_Å": {"Cu–Br": 2.29, "Tl–Br": 2.87, "Cs–Br": 3.42}, "neighbours": {"Cs1": "12 Br (6 at 3.85 and 6 at 4.41 Å) [distorted CsBr₁₂ icosahedron]", "Cs2": "10 Br (1 at 3.42, 3 at 3.75 and 6 at 3.85 Å)", "Tl": "6 Br at 2.87 Å [TlBr₆ octahedron, angles 85 to 95°]", "Cu": "4 Br (1 at 2.29 and 3 at 2.43 Å) [CuBr₄ tetrahedron, angles 101 to 117°]", "Br1": "1 Cu at 2.29 Å and 4 Cs (1 at 3.42 and 3 at 4.41 Å)", "Br2": "1 Cu at 2.43 Å, 1 Tl at 2.87 Å (Cu–Br–Tl 168°) and 4 Cs (1 at 3.75 and 3 at 3.85 Å)"}, "lowest_mixture_of_other_formulas": [{"formula": "CsCuBr3", "space_group": "I4/mmm", "share_of_atoms": 0.714, "formation_energy_eV_per_atom": -1.117, "structure_is_by_analogy": true}, {"formula": "CsBr", "space_group": "Pm-3m", "share_of_atoms": 0.143, "formation_energy_eV_per_atom": -2.06, "structure_is_from": "the Materials Project"}, {"formula": "TlBr", "space_group": "Pm-3m", "share_of_atoms": 0.143, "formation_energy_eV_per_atom": -0.954, "structure_is_from": "the Materials Project"}], "energy_above_that_mixture_meV_per_atom": 41}, "structure": {"cell": {"a": 7.617, "c": 9.877}, "sites": [["Cs", "1a", 0, 0, 0], ["Cs", "2d", "1/3", "2/3", 0.3729], ["Tl", "1b", 0, 0, 0.5], ["Cu", "2d", "1/3", "2/3", 0.7953], ["Br", "2d", "1/3", "2/3", 0.0269], ["Br", "6i", 0.1693, 0.8307, 0.6828]], "relaxed_in": "r²SCAN+rVV10", "before_relaxation": {"source": "a calculated one from the Alexandria database", "space_group": "P-3m1", "cell": {"a": 7.898, "c": 10.135}, "sites": [["Cs", "1a", 0, 0, 0], ["Cs", "2d", "1/3", "2/3", 0.3624], ["Tl", "1b", 0, 0, 0.5], ["Cu", "2d", "1/3", "2/3", 0.7854], ["Br", "2d", "1/3", "2/3", 0.0137], ["Br", "6i", 0.171, 0.829, 0.6789]]}}, "notes_on_the_results": {"notes": ["With a gap as narrow as this crystal's, r²SCAN+rVV10 can put the wrong valley lowest, as it does in Ge.", "Through its 6 Br, Tl shares corners with 6 Cu. Through its 4 Br, Cu shares corners with 3 Tl. That count leaves out Cs.", "No lower state came from starting with parallel or opposed spins.", "The band gap is indirect, from A to Γ. The least direct gap lies at A."], "on_the_method": {"known_error": "On compounds with a large volume per atom in our tests, it missed measured formation enthalpies by 0.06 eV per atom and volumes by 1.7% on average. Its competing phases and elements may have used any of our builds. Put on one zero, their energies agreed within 0.13 meV per atom in nine of ten, but about one magnetic run in fifty ended in another state."}}, "run_times": {"relaxation_and_ground_state": ["The learned potential PET-MAD, first guess at the structure, which DFT may not use (14 atoms): 11 s on 4 vCPUs (AMD EPYC).", "r²SCAN+rVV10 single point, 7 runs (14 atoms): from 9 s (36 k-points, light settings) to 36 s (18 k-points, spin-polarised) on 4 vCPUs (Intel Xeon), summing to 2.3 min.", "r²SCAN+rVV10 single point, 4 runs: from 15 s (14 atoms, 144 k-points) to 24 s (28 atoms, 18 k-points, spin-polarised, light settings) on 16 vCPUs (Intel Xeon), summing to 84 s.", "r²SCAN+rVV10 relaxation, 2 runs (14 atoms): 14 s (36 k-points, 5 steps) and 15 s (100 k-points, 2 steps) on 16 vCPUs (Intel Xeon).", "r²SCAN+rVV10 single point with band energies (14 atoms, 4×4×4 k-mesh, bands at 38 k-points): 18 s on 16 vCPUs (Intel Xeon).", "r²SCAN+rVV10 single point with band energies (14 atoms, 4×4×4 k-mesh, bands at 7 k-points): 22 s on 4 vCPUs (Intel Xeon).", "r²SCAN+rVV10+SOC single point with band energies, 2 runs (14 atoms, 36 k-points): 25 s (with a search for the band edges over many further k-points) and 40 s (bands at 8 k-points) on 16 vCPUs (Intel Xeon).", "Together these used 64 vCPU-minutes."]}}